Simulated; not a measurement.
{"formula": "KMnInBr4", "space_group": "P2_1/m", "property": "magnetic ground state among collinear orders", "method": {"name": "r²SCAN+U+rVV10 (U = 1.7 eV on Mn)", "program": "dft", "known_error": "On oxides and halides with a U in our tests, it told rightly whether a magnet has a net moment or is an antiferromagnet in 158 of 184, missed measured ordered moments by 0.3 μB on average, and gave an order to 10 of 11 that really have none. Its competing phases and elements may have used any of our builds. Put on one zero, their energies agreed within 0.13 meV per atom in nine of ten, but about one magnetic run in fifty ended in another state."}, "notes": ["The moments are spins alone, and a site's is that within a sphere whose radius is about 0.4 of its atom's shortest bond.", "In our tests on five chlorides and bromides, the gap in r²SCAN with a U was up to 1.5 eV too narrow."], "caution": "Some of these results are doubtful; see the notes after them.", "structure": {"cell": {"a": 7.42, "b": 7.351, "c": 8.907, "beta": 108.17}, "sites": [["K", "2e", 0.2251, 0.25, 0.0557], ["Mn", "2e", 0.7751, 0.25, 0.2026], ["In", "2e", 0.2577, 0.25, 0.5623], ["Br", "2e", 0.5801, 0.25, 0.3847], ["Br", "2e", 0.5879, 0.25, 0.9157], ["Br", "4f", -0.0095, 0.0072, 0.7396]], "relaxed_in": "r²SCAN+U+rVV10 (U = 1.7 eV on Mn)", "starting_structure": "a calculated one from the Alexandria database"}, "values": {"magnetic_order": "antiferromagnetic", "kind_of_order_is_decided_in_this_method": true, "net_moment_μB_per_formula_unit": 0.0, "site_moments_μB": {"Mn": [4.39, -4.39]}, "list_of_orders": [{"order": "the ground state's order (spins opposed in half of the Mn–Mn pairs at 5.83 Å, half at 6.46 Å and all at 7.42 Å)", "energy_meV_per_magnetic_atom": -0.9}, {"order": "spins opposed in half of the Mn–Mn pairs at 5.83 Å, half at 6.46 Å and none at 7.42 Å", "energy_meV_per_magnetic_atom": -0.9}, {"order": "spins opposed in all of the Mn–Mn pairs at 5.83 Å, none at 6.46 Å and all at 7.42 Å", "energy_meV_per_magnetic_atom": -0.8}, {"order": "spins opposed in all of the Mn–Mn pairs at 5.83 Å, all at 6.46 Å and all at 7.42 Å", "energy_meV_per_magnetic_atom": -0.7}, {"order": "parallel spins", "energy_meV_per_magnetic_atom": 0}]}, "ground_state": {"method": "r²SCAN+U+rVV10", "program": "dft", "energy_above_hull_meV_per_atom": 62}, "notes_on_the_results": {"notes": ["By their coarse meshes of k-points, the list's energies can be several meV off.", "The lowest orders that were compared lie within 1 meV per magnetic atom of each other, so in this method the crystal would order only below about 10 K, if at all, unless other pairs of spins couple more strongly.", "Spins are opposed in half of the Mn–Mn pairs at 5.83 Å and in half at 6.46 Å. The spins form alternating (110) layers, 5.1 Å apart.", "This is the lowest state found from ten collinear starts. The list's distances and energies, per Mn, are from rougher runs with fewer k-points, on the structure relaxed from parallel spins. With the full k-points, and relaxed only where that promised a gain, this state lies 0.9 meV per Mn below parallel spins. Relaxing this order promised next to no gain, so its structure is the one to which the parallel start relaxed. The list leaves out further states, from −0.6 up."]}}